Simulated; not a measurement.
{"material": "amorphous SiO₂/largely crystalline HfO₂ with an oxide layer of 75% Sm and 25% Zr", "family": "dipole layers between amorphous silica and largely crystalline hafnia", "design": {"dopant": "Zr", "codopant": "Sm", "share": 75}, "added_cations_1e14_per_cm2": {"Sm": 5.44, "Zr": 1.81}, "method": "Learned potentials made this structure. NEP89 quenched the two films, and PET-MAD relaxed them, and then, with every mass set to 25 u, melted the middle of the stack at 5000 K, held it at 3200 K for 4.5 ps, cooled it to 1400 K in 9 ps and then to 100 K, and relaxed it. r²SCAN in our DFT code at 500 eV (PAW, Γ point, dipole correction) then relaxed it for up to 12 steps, towards 0.12 eV/Å. Atoms tagged 0 stayed where the potentials put them, and those tagged 2 moved as one body. The undoped stacks' and crystalline oxides' values were calculated beforehand in our DFT code, with the same PAW files. A threshold shift is the vacuum step of a blank, which is the same stack with a layer of HfO₂, less this stack's. The learned potential is poor for open 4f shells, so it melted Y in place of Sm, and only the DFT relaxation tells the two apart. There Sm is trivalent, with its 4f electrons held in the core, so their levels are left out of the gap.", "check_against_measurements": {"summary": "This method missed its check against measured shifts twice. At first, against the stack with no layer, only three of La, Al, Y, Mg and Sc had the right sign, where four were asked. The blank was brought in after that, and Ti, Ta, Sr and three lanthanides were tried, the last with Y standing in for them in the melt. Differences between layers were then 0.32 V off (root mean square), where 0.25 was allowed and predicting no change gives 0.44. Against the blank, ten of the 11 shifts were too negative, and two of the three measured as positive weren't reproduced. The most negative shift was about twice the largest reported for it, and for the four new elements with negative measured shifts, differences were no better than predicting none. So the check supports a large change's direction, and not its size. Most measured doses are unknown, and two values are inferred from abstracts. The other elements, and the gap, thickness and energy, are unchecked.", "properties": {"threshold shift": {"bar": "missed, with differences between layers 0.32 V off, where 0.25 was allowed and predicting no change gives 0.44, and two of three measured positive shifts not reproduced", "least_change_taken_as_resolved": "0.75 V"}}}, "limits": "There is no silicon channel, gate metal or fixed charge, and the layer was put at the interface by hand. The potentials have no explicit long-range electrostatics. PET-MAD's energies favour large dipoles more than r²SCAN's do, so it probably exaggerates differences between layers. The slab's free faces can set its gap. The melt's height is fixed by an assumed volume for each oxide, which the added thickness mostly repeats.", "caution": "Some of these results are doubtful; see the notes after them.", "zero_of_the_shifts": "The blank only adds HfO₂ to HfO₂, which should shift nothing, yet its vacuum step lies 0.26 ± 0.05 V from that of the stack with no layer, for an unknown cause. So the zero of these shifts is unsure by about that much, and those from the blank were mostly more negative than the measured ones.", "cells": 128, "threshold_shift_V": {"mean": -0.406, "standard_error": 0.067}, "added_thickness_angstrom": {"mean": 2.757, "standard_error": 0.022}, "slab_gap_r2SCAN_plus_HSE06_opening_eV": {"mean": 5.035, "standard_error": 0.042}, "energy_per_cation_from_crystalline_oxide_eV": {"mean": -0.102, "standard_error": 0.028}, "single_cells_shifts_V": [1.33, -1.66, -1.03, -0.51, -1.05, 1.95, 0.85, -1.13, -0.46, -0.55, -0.44, -0.64, 0.05, -1.1, -0.5, 0.1, -1.85, 0.23, 0.53, -1.14, -1.74, -0.84, -0.46, 0.61, 0.04, -1.74, -1.44, -0.4, -0.83, -0.08, -0.71, -0.92, -0.5, -0.13, 0.21, -0.55, -0.92, 0.1, -0.27, -1.15, -0.68, 1.07, -2.29, 0.15, -0.46, 0.06, -0.0, -0.26, -0.82, -0.92, 0.57, -0.53, -0.42, -0.72, -0.89, 0.44, 0.48, -0.39, 0.21, -0.8, 0.1, -0.65, -0.09, 0.14, -0.21, -0.74, -0.21, -0.54, -0.39, -1.24, -1.84, 0.28, -0.31, 0.41, 0.7, -1.66, 0.26, -0.78, -0.53, -1.02, -1.93, -1.09, -0.56, -1.05, -0.47, -1.99, -0.86, -0.06, 0.21, -0.59, 0.66, -1.12, 0.58, -0.06, -0.06, -1.43, -0.2, 0.5, -0.48, -2.65, -0.18, 0.01, -0.32, 0.28, -0.32, -0.73, 0.11, 1.2, -0.95, -1.48, -0.16, -0.9, -0.58, -1.12, 0.03, 0.03, -0.16, -0.86, 0.23, 0.22, 0.52, 0.04, 1.26, -0.54, -1.34, 0.22, -0.17, -0.41], "report": "Means over 128 cells, each ± its standard error. Learned potentials melted, quenched and relaxed them, and r²SCAN relaxed their middles further.\nThreshold shift from the blank: −0.41 ± 0.07 V. Single cells scatter by 0.76 V, with quartiles of −0.87, −0.43 and +0.10 V.\nThat is a dipole of −0.15 ± 0.02 D for each added cation, counted positive where the hafnia's side is positive.\nFrom the stack with no layer, the shift would be −0.14 ± 0.07 V. The check against measurements didn't settle which zero is better.\nFormal ionic charges on the same atoms, with no electronic screening, would give −0.67 ± 0.31 V from the blank.\nIn 4 of the cells, HSE06 at fixed atoms moves the shift by −0.04 ± 0.03 V. That isn't included.\nNo measured shift was compared for Sm.\nNo measured shift was compared for Zr.\nSm: effective coordination number 5.4, with Sm–O bonds of 2.33 Å. Of its oxygens, 44% also bind Si and 57% Hf. Its depths have a standard deviation of 1.9 Å.\nZr: effective coordination number 5.1, with Zr–O bonds of 2.07 Å. Of its oxygens, 33% also bind Si and 56% Hf. Its depths have a standard deviation of 1.8 Å.\nAgainst the stack with no layer, Si–O–Si bridges change by −2.4 ± 0.2 a cell, and oxygens on just one Si by +4.9 ± 0.4. Against the blank, whose HfO₂ itself opens about two bridges, they change by −0.4 ± 0.2 and +0.8 ± 0.4.\nThickness added to the stack with no layer: +2.76 ± 0.02 Å. The melt was held 2.80 Å taller, by an assumed 38.6 Å³ for each added cation with its oxygen, so this thickness mostly repeats an input.\nGap of the whole slab: 5.04 ± 0.04 eV, against 5.09 in the blank. It is r²SCAN's mean of 4.00 eV, plus the 1.03 eV that HSE06 adds in 4 of the cells.\nIn r²SCAN the highest filled state lies 95% on O, with 29% in the two unmelted outer layers. In r²SCAN the lowest empty state lies 45% on O, 38% on Hf, 8% on Zr, 6% on Sm, with 50% in the two unmelted outer layers. A state's shares are as our DFT code divides it among the atoms, and another division would give other shares.\nEnergy to take in a cation from Sm₂O₃ (space group 206, relaxed in r²SCAN in VASP) and ZrO₂ (space group 14, relaxed in r²SCAN in VASP): −0.10 ± 0.03 eV. It includes what the fast quench leaves in the glass.\nThe learned potential is poor for open 4f shells, so it melted Y in place of Sm, and only the DFT relaxation tells the two apart. There Sm is trivalent, with its 4f electrons held in the core, so their levels are left out of the gap.\nr²SCAN's root mean square force on the melted atoms was 0.51 eV/Å before it relaxed them. The largest force left in a cell has a median of 0.11 eV/Å, and is at most 3.88.", "notes_on_the_results": {"known_limit": "Where our DFT code holds a lanthanide's 4f shell in the core, it uses pslibrary's PAW files with an added f projector. That projector was set by agreement with VASP, so a repeat in VASP isn't wholly independent. "}, "run_times": ["melt and quench of 2 cells with the learned potential PET-MAD, 64 runs (165 atoms): 2,221 to 6,675 s each on 4 vCPUs (AMD EPYC, Intel Xeon).", "r²SCAN relaxation in our DFT code, 128 runs (165 atoms): 161 to 1,222 s each on 16 vCPUs (AMD EPYC, Intel Xeon).", "HSE06 single point in our DFT code, 4 runs (165 atoms): 526 to 1,057 s each on 16 vCPUs (AMD EPYC, Intel Xeon)."]}